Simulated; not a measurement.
{"formula": "Ca3YTi4O12", "space_group": "Pm", "property": "a calculation that gave no result", "of": {"calculation": "the phonons' Boltzmann equation", "settings": {"functional": "r2SCAN+U", "temperature": 300, "grain": 100}}, "method": {"name": "the phonons' Boltzmann equation, for the crystal as relaxed in r²SCAN+U (U = 1.4 eV on Ti)", "program": "dft"}, "notes": ["The remaining notes are on the crystal's structure and ground state.", "r²SCAN+U can choose the wrong magnetic order, or give one to a crystal that really has none."], "caution": "Some of these results are doubtful; see the notes after them.", "structure": {"cell": {"a": 5.355, "b": 7.646, "c": 5.491, "beta": 90.19}, "sites": [["Ca", "1a", 0, 0, 0], ["Ca", "1a", 0.4802, 0, 0.4961], ["Ca", "1b", 0.5026, 0.5, 0.594], ["Y", "1b", 0.9799, 0.5, 0.1052], ["Ti", "2c", 0.4889, 0.2482, 0.0439], ["Ti", "2c", 0.9935, 0.2482, 0.5486], ["O", "1a", 0.5705, 0, 0.0679], ["O", "1a", 0.9079, 0, 0.5687], ["O", "1b", 0.0754, 0.5, 0.5177], ["O", "1b", 0.395, 0.5, 0.021], ["O", "2c", 0.1936, 0.2122, 0.249], ["O", "2c", 0.2898, 0.207, 0.7494], ["O", "2c", 0.7024, 0.2994, 0.3321], ["O", "2c", 0.7929, 0.3001, 0.8442]], "relaxed_in": "r²SCAN+U (U = 1.4 eV on Ti)", "starting_structure": "a calculated one from the Materials Project"}, "ground_state": {"method": "r²SCAN+U", "program": "dft", "energy_above_hull_meV_per_atom": 0, "magnetic_order": "ferromagnetic"}, "notes_on_the_results": {"notes": ["Those differ slightly, which adds to the error of any difference between the runs, and can by itself fail a check.", "The conductivity isn't settled, since in 2 of the first 2 pairs of displaced supercells the electrons settled with other magnetic moments than the crystal's at rest. The supercells have other k-points and another smearing than the ground state, which can change a metal's moments too.", "The remaining notes are on the crystal's structure and ground state.", "The ground state's Fermi level lies about 0.6 eV above a gap of about 2.9 eV, with 1 electron between them for every 20 atoms.", "The crystal comes out as a metal with its U, which suits insulators: a U favours moments, and an order of charges or orbitals that would open a gap can be missed."]}, "run_times": {"this_calculation": ["Drawing of randomly displaced supercells: 3 s on 4 vCPUs (AMD EPYC).", "r²SCAN+U single point (100 atoms, 18 k-points, spin-polarised): 12 min on 16 vCPUs (AMD EPYC).", "r²SCAN+U single point, 3 runs (spin-polarised): from 3.1 min (60 atoms, 36 k-points) to 5.2 min (100 atoms, 18 k-points) on 16 vCPUs (Intel Xeon), summing to 12 min.", "Together these used 6.5 vCPU-hours."]}}